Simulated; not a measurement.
{"material": "amorphous Si₁O₁.₂₂N₀.₅₂ on GaN", "family": "amorphous insulators on GaN and silicon carbide", "design": {"channel": "GaN", "host": "Si", "guest": null, "share": 0.1, "nitrogen": 0.3}, "what": "one periodic stack of amorphous Si₁O₁.₂₂N₀.₅₂ and GaN(0001), with two interfaces", "formula": "Ga120H18N146O62Si46", "method": "Quenched from the melt with the learned potential PET-MAD, and partly relaxed in r²SCAN with the channel's inner planes held. The barriers use this stack's line-up, HSE06 edges for the channel, and dielectric-dependent PBE0 edges for the vibrating glass. The channel is two mirrored halves, whose backs are capped with hydrogen and face each other across a gap.", "check_against_measurements": {"summary": "Barriers for holes were compared with 18 photoemission values from three groups, mostly of simple oxides on GaN. A change of insulator within one group's values was 0.63 eV off, against 1.03 eV for predicting no change, but among the metal oxides alone it was hardly better than predicting no change. Barriers for electrons failed the same check (1.6 eV off, no better than no change), and oxynitrides, the interface's own dipole and the other properties are unchecked.", "properties": {"barrier for holes": {"bar": "missed, with an error in a change of 0.63 eV, where 0.5 was allowed and predicting no change gives 1.03", "least_change_taken_as_resolved": "0.65 eV"}}, "failed": {"barrier for electrons": "an error in a change of 1.63 eV, against a bar of 0.50 and 1.60 for predicting no change"}}, "known_limit": "Against 12 measured cases on GaN and SiC, ten of this method's conduction edges were within about 0.8 eV, as often high as low. MgO's was about 3 eV too low, and that of an oxide of Al and Ti 1.5 eV too high. So a change in the barrier for electrons between insulators was no better than predicting none.", "caveats": ["By our own rule, a cell is partly crystallised if its cations' strongest Bragg peak is over half a perfect crystal's. Glassy ones have 0.15 to 0.4 of it, and some lie between.", "The hybrid's gaps of these glasses can miss those of real films by about 2 eV either way. Silica's is 9.9 eV against a measured 8.9 (Afanas'ev and Stesmans, 2000), and MgO's barriers on GaN are 2.3 eV for holes and 0.1 for electrons, against a measured 1.2 and 2.8 (Supardan and colleagues, 2019)."], "against_photoemission": "This very pair wasn't compared. In the check's SiO₂ on GaN, the barrier for holes is within 0.1 eV of the median of 2 series of measurements (whose values span 1.2 eV). Nitrogen moves the valence edge, and this design may miss by another amount.", "quench_ps": 13.8, "partly_crystallised": false, "strongest_bragg_peak_of_the_cations": 0.257, "barriers_ev": {"electrons": 3.261, "holes": 0.159}, "r2scan_gap_at_one_k_point_ev": 1.269, "largest_force_left_ev_angstrom": 0.024, "structure_from_learned_potential": {"lattice_angstrom": [[9.567, 5.524, 0.0], [-9.567, 5.524, 0.0], [0.0, 0.0, 46.301]], "sites_fractional": [["Ga", 0.004, 0.5092, 0.5982], ["Ga", 0.1828, 0.849, 0.6125], ["Ga", 0.0052, 0.0104, 0.6087], ["Ga", 0.173, 0.3486, 0.6052], ["Ga", 0.3413, 0.6766, 0.6008], ["Ga", 0.3408, 0.1755, 0.6042], ["Ga", 0.4966, 0.5013, 0.6053], ["Ga", 0.6612, 0.8437, 0.6101], ["Ga", 0.5111, 0.012, 0.6065], ["Ga", 0.6682, 0.3479, 0.6056], ["Ga", 0.8352, 0.6822, 0.6058], ["Ga", 0.8374, 0.1743, 0.606], ["N", 0.1704, 0.6785, 0.5932], ["N", 0.3388, 0.0047, 0.5919], ["N", 0.1695, 0.1775, 0.5939], ["N", 0.3343, 0.5048, 0.5894], ["N", 0.5074, 0.8466, 0.5908], ["N", 0.5034, 0.3412, 0.59], ["N", 0.6645, 0.6751, 0.594], ["N", 0.8345, 0.0048, 0.5932], ["N", 0.6757, 0.1833, 0.5926], ["N", 0.8395, 0.5149, 0.592], ["N", 0.0102, 0.8426, 0.5949], ["N", 0.004, 0.3416, 0.591], ["Ga", 0.1686, 0.671, 0.5494], ["Ga", 0.3339, 0.9994, 0.5504], ["Ga", 0.1666, 0.1674, 0.5506], ["Ga", 0.3333, 0.4992, 0.5485], ["Ga", 0.5035, 0.8369, 0.5494], ["Ga", 0.5, 0.3339, 0.549], ["Ga", 0.6655, 0.6682, 0.5508], ["Ga", 0.833, 0.9994, 0.551], ["Ga", 0.6674, 0.1686, 0.5503], ["Ga", 0.8319, 0.5014, 0.549], ["Ga", 0.0031, 0.8352, 0.5515], ["Ga", 0.0002, 0.3322, 0.5488], ["N", 0.0, 0.5, 0.5361], ["N", 0.1667, 0.8333, 0.5361], ["N", 0.0, 0.0, 0.5361], ["N", 0.1667, 0.3333, 0.5361], ["N", 0.3333, 0.6667, 0.5361], ["N", 0.3333, 0.1667, 0.5361], ["N", 0.5, 0.5, 0.5361], ["N", 0.6667, 0.8333, 0.5361], ["N", 0.5, 0.0, 0.5361], ["N", 0.6667, 0.3333, 0.5361], ["N", 0.8333, 0.6667, 0.5361], ["N", 0.8333, 0.1667, 0.5361], ["Ga", 0.0, 0.5, 0.4938], ["Ga", 0.1667, 0.8333, 0.4938], ["Ga", 0.0, 0.0, 0.4938], ["Ga", 0.1667, 0.3333, 0.4938], ["Ga", 0.3333, 0.6667, 0.4938], ["Ga", 0.3333, 0.1667, 0.4938], ["Ga", 0.5, 0.5, 0.4938], ["Ga", 0.6667, 0.8333, 0.4938], ["Ga", 0.5, 0.0, 0.4938], ["Ga", 0.6667, 0.3333, 0.4938], ["Ga", 0.8333, 0.6667, 0.4938], ["Ga", 0.8333, 0.1667, 0.4938], ["N", 0.1667, 0.6667, 0.48], ["N", 0.3333, 1.0, 0.48], ["N", 0.1667, 0.1667, 0.48], ["N", 0.3333, 0.5, 0.48], ["N", 0.5, 0.8333, 0.48], ["N", 0.5, 0.3333, 0.48], ["N", 0.6667, 0.6667, 0.48], ["N", 0.8333, 1.0, 0.48], ["N", 0.6667, 0.1667, 0.48], ["N", 0.8333, 0.5, 0.48], ["N", 0.0, 0.8333, 0.48], ["N", 1.0, 0.3333, 0.48], ["Ga", 0.1667, 0.6667, 0.4377], ["Ga", 0.3333, 1.0, 0.4377], ["Ga", 0.1667, 0.1667, 0.4377], ["Ga", 0.3333, 0.5, 0.4377], ["Ga", 0.5, 0.8333, 0.4377], ["Ga", 0.5, 0.3333, 0.4377], ["Ga", 0.6667, 0.6667, 0.4377], ["Ga", 0.8333, 1.0, 0.4377], ["Ga", 0.6667, 0.1667, 0.4377], ["Ga", 0.8333, 0.5, 0.4377], ["Ga", 0.0, 0.8333, 0.4377], ["Ga", 1.0, 0.3333, 0.4377], ["N", 0.0, 0.5, 0.4239], ["N", 0.1667, 0.8333, 0.4239], ["N", 0.0, 0.0, 0.4239], ["N", 0.1667, 0.3333, 0.4239], ["N", 0.3333, 0.6667, 0.4239], ["N", 0.3333, 0.1667, 0.4239], ["N", 0.5, 0.5, 0.4239], ["N", 0.6667, 0.8333, 0.4239], ["N", 0.5, 0.0, 0.4239], ["N", 0.6667, 0.3333, 0.4239], ["N", 0.8333, 0.6667, 0.4239], ["N", 0.8333, 0.1667, 0.4239], ["Ga", 0.0, 0.5, 0.3816], ["Ga", 0.1667, 0.8333, 0.3816], ["Ga", 0.0, 0.0, 0.3816], ["Ga", 0.1667, 0.3333, 0.3816], ["Ga", 0.3333, 0.6667, 0.3816], ["Ga", 0.3333, 0.1667, 0.3816], ["Ga", 0.5, 0.5, 0.3816], ["Ga", 0.6667, 0.8333, 0.3816], ["Ga", 0.5, 0.0, 0.3816], ["Ga", 0.6667, 0.3333, 0.3816], ["Ga", 0.8333, 0.6667, 0.3816], ["Ga", 0.8333, 0.1667, 0.3816], ["N", 0.1667, 0.6667, 0.3678], ["N", 0.3333, 1.0, 0.3678], ["N", 0.1667, 0.1667, 0.3678], ["N", 0.3333, 0.5, 0.3678], ["N", 0.5, 0.8333, 0.3678], ["N", 0.5, 0.3333, 0.3678], ["N", 0.6667, 0.6667, 0.3678], ["N", 0.8333, 1.0, 0.3678], ["N", 0.6667, 0.1667, 0.3678], ["N", 0.8333, 0.5, 0.3678], ["N", 0.0, 0.8333, 0.3678], ["N", 1.0, 0.3333, 0.3678], ["H", 0.3333, 1.0, 0.3458], ["H", 0.1667, 0.1667, 0.3458], ["H", 0.3333, 0.5, 0.3458], ["H", 0.5, 0.8333, 0.3458], ["H", 0.6667, 0.6667, 0.3458], ["H", 0.6667, 0.1667, 0.3458], ["H", 0.8333, 0.5, 0.3458], ["H", 0.0, 0.8333, 0.3458], ["H", 1.0, 0.3333, 0.3458], ["Ga", 0.9975, 0.494, 0.0033], ["Ga", 0.1659, 0.8254, 0.9997], ["Ga", 0.9958, 0.9852, 0.0006], ["Ga", 0.1566, 0.3169, 0.9987], ["Ga", 0.3278, 0.6612, 0.9987], ["Ga", 0.3249, 0.1579, 0.002], ["Ga", 0.499, 0.4892, 0.9994], ["Ga", 0.6601, 0.8223, 0.9934], ["Ga", 0.5001, 0.9959, 0.0002], ["Ga", 0.6655, 0.3268, 0.005], ["Ga", 0.8332, 0.6608, 0.0019], ["Ga", 0.8345, 0.1612, 0.007], ["N", 0.1647, 0.66, 0.0151], ["N", 0.333, 0.9952, 0.0135], ["N", 0.1605, 0.1564, 0.0153], ["N", 0.3279, 0.4898, 0.0108], ["N", 0.5003, 0.8277, 0.0118], ["N", 0.4944, 0.3218, 0.015], ["N", 0.6624, 0.6618, 0.0121], ["N", 0.8265, 0.9883, 0.0117], ["N", 0.6669, 0.1596, 0.0159], ["N", 0.8291, 0.4935, 0.0167], ["N", 0.9999, 0.8252, 0.0159], ["N", 0.0003, 0.3271, 0.0154], ["Ga", 0.1673, 0.667, 0.0565], ["Ga", 0.3329, 0.9991, 0.056], ["Ga", 0.1658, 0.1656, 0.0566], ["Ga", 0.3324, 0.4988, 0.0548], ["Ga", 0.5009, 0.8322, 0.0548], ["Ga", 0.4987, 0.3323, 0.0569], ["Ga", 0.6661, 0.6668, 0.055], ["Ga", 0.8319, 0.9956, 0.0559], ["Ga", 0.6657, 0.1655, 0.0578], ["Ga", 0.8335, 0.5005, 0.0577], ["Ga", 0.0008, 0.8324, 0.0568], ["Ga", 0.0017, 0.3339, 0.0574], ["N", 0.0, 0.5, 0.0699], ["N", 0.1667, 0.8333, 0.0699], ["N", 0.0, 0.0, 0.0699], ["N", 0.1667, 0.3333, 0.0699], ["N", 0.3333, 0.6667, 0.0699], ["N", 0.3333, 0.1667, 0.0699], ["N", 0.5, 0.5, 0.0699], ["N", 0.6667, 0.8333, 0.0699], ["N", 0.5, 0.0, 0.0699], ["N", 0.6667, 0.3333, 0.0699], ["N", 0.8333, 0.6667, 0.0699], ["N", 0.8333, 0.1667, 0.0699], ["Ga", 0.0, 0.5, 0.1122], ["Ga", 0.1667, 0.8333, 0.1122], ["Ga", 0.0, 0.0, 0.1122], ["Ga", 0.1667, 0.3333, 0.1122], ["Ga", 0.3333, 0.6667, 0.1122], ["Ga", 0.3333, 0.1667, 0.1122], ["Ga", 0.5, 0.5, 0.1122], ["Ga", 0.6667, 0.8333, 0.1122], ["Ga", 0.5, 0.0, 0.1122], ["Ga", 0.6667, 0.3333, 0.1122], ["Ga", 0.8333, 0.6667, 0.1122], ["Ga", 0.8333, 0.1667, 0.1122], ["N", 0.1667, 0.6667, 0.126], ["N", 0.3333, 1.0, 0.126], ["N", 0.1667, 0.1667, 0.126], ["N", 0.3333, 0.5, 0.126], ["N", 0.5, 0.8333, 0.126], ["N", 0.5, 0.3333, 0.126], ["N", 0.6667, 0.6667, 0.126], ["N", 0.8333, 1.0, 0.126], ["N", 0.6667, 0.1667, 0.126], ["N", 0.8333, 0.5, 0.126], ["N", 0.0, 0.8333, 0.126], ["N", 1.0, 0.3333, 0.126], ["Ga", 0.1667, 0.6667, 0.1683], ["Ga", 0.3333, 1.0, 0.1683], ["Ga", 0.1667, 0.1667, 0.1683], ["Ga", 0.3333, 0.5, 0.1683], ["Ga", 0.5, 0.8333, 0.1683], ["Ga", 0.5, 0.3333, 0.1683], ["Ga", 0.6667, 0.6667, 0.1683], ["Ga", 0.8333, 1.0, 0.1683], ["Ga", 0.6667, 0.1667, 0.1683], ["Ga", 0.8333, 0.5, 0.1683], ["Ga", 0.0, 0.8333, 0.1683], ["Ga", 1.0, 0.3333, 0.1683], ["N", 0.0, 0.5, 0.1821], ["N", 0.1667, 0.8333, 0.1821], ["N", 0.0, 0.0, 0.1821], ["N", 0.1667, 0.3333, 0.1821], ["N", 0.3333, 0.6667, 0.1821], ["N", 0.3333, 0.1667, 0.1821], ["N", 0.5, 0.5, 0.1821], ["N", 0.6667, 0.8333, 0.1821], ["N", 0.5, 0.0, 0.1821], ["N", 0.6667, 0.3333, 0.1821], ["N", 0.8333, 0.6667, 0.1821], ["N", 0.8333, 0.1667, 0.1821], ["Ga", 0.0, 0.5, 0.2244], ["Ga", 0.1667, 0.8333, 0.2244], ["Ga", 0.0, 0.0, 0.2244], ["Ga", 0.1667, 0.3333, 0.2244], ["Ga", 0.3333, 0.6667, 0.2244], ["Ga", 0.3333, 0.1667, 0.2244], ["Ga", 0.5, 0.5, 0.2244], ["Ga", 0.6667, 0.8333, 0.2244], ["Ga", 0.5, 0.0, 0.2244], ["Ga", 0.6667, 0.3333, 0.2244], ["Ga", 0.8333, 0.6667, 0.2244], ["Ga", 0.8333, 0.1667, 0.2244], ["N", 0.1667, 0.6667, 0.2382], ["N", 0.3333, 1.0, 0.2382], ["N", 0.1667, 0.1667, 0.2382], ["N", 0.3333, 0.5, 0.2382], ["N", 0.5, 0.8333, 0.2382], ["N", 0.5, 0.3333, 0.2382], ["N", 0.6667, 0.6667, 0.2382], ["N", 0.8333, 1.0, 0.2382], ["N", 0.6667, 0.1667, 0.2382], ["N", 0.8333, 0.5, 0.2382], ["N", 0.0, 0.8333, 0.2382], ["N", 1.0, 0.3333, 0.2382], ["H", 0.3333, 1.0, 0.2602], ["H", 0.1667, 0.1667, 0.2602], ["H", 0.3333, 0.5, 0.2602], ["H", 0.5, 0.8333, 0.2602], ["H", 0.6667, 0.6667, 0.2602], ["H", 0.6667, 0.1667, 0.2602], ["H", 0.8333, 0.5, 0.2602], ["H", 0.0, 0.8333, 0.2602], ["H", 1.0, 0.3333, 0.2602], ["N", 0.4363, 0.1129, 0.6928], ["O", 0.0563, 0.2078, 0.6852], ["N", 0.3309, 0.4695, 0.8654], ["O", 0.4796, 0.6361, 0.9129], ["Si", 0.1151, 0.9979, 0.8382], ["Si", 0.0967, 0.504, 0.9018], ["Si", 0.6261, 0.7807, 0.9187], ["N", 0.2621, 0.9994, 0.8389], ["Si", 0.7257, 0.216, 0.8334], ["Si", 0.3953, 0.0502, 0.6577], ["Si", 0.3912, 0.4523, 0.7886], ["O", 0.6099, 0.5388, 0.6849], ["Si", 0.8183, 0.8685, 0.662], ["Si", 0.3852, 0.0306, 0.8147], ["Si", 0.6658, 0.524, 0.7922], ["N", 0.6102, 0.9086, 0.8993], ["O", 0.9534, 0.9514, 0.7538], ["Si", 0.7434, 0.0747, 0.8932], ["N", 0.671, 0.3332, 0.8734], ["O", 0.3602, 0.5395, 0.6862], ["Si", 0.209, 0.7522, 0.7873], ["O", 0.1464, 0.4046, 0.6464], ["N", 0.6493, 0.0394, 0.7032], ["Si", 0.0547, 0.7167, 0.7316], ["Si", 0.4943, 0.2117, 0.7622], ["Si", 0.2796, 0.5902, 0.8519], ["O", 0.538, 0.0484, 0.9623], ["O", 0.9839, 0.919, 0.8693], ["O", 0.0859, 0.2337, 0.9629], ["O", 0.2374, 0.6427, 0.7696], ["Si", 0.3342, 0.1752, 0.7064], ["O", 0.8476, 0.6297, 0.8675], ["N", 0.137, 0.1595, 0.8533], ["Si", 0.61, 0.1845, 0.943], ["O", 0.9595, 0.4547, 0.9653], ["N", 0.8765, 0.9245, 0.6966], ["Si", 0.7855, 0.3421, 0.8995], ["N", 0.7201, 0.1859, 0.9172], ["O", 0.1899, 0.7938, 0.7109], ["N", 0.1657, 0.8241, 0.959], ["Si", 0.2709, 0.5609, 0.6614], ["Si", 0.5745, 0.9365, 0.6713], ["O", 0.8253, 0.6408, 0.7844], ["O", 0.2021, 0.4559, 0.915], ["Si", 0.3528, 0.4874, 0.9025], ["Si", 0.5943, 0.1607, 0.7084], ["O", 0.1276, 0.1178, 0.9128], ["Si", 0.7613, 0.4769, 0.8505], ["O", 0.3593, 0.3151, 0.6915], ["O", 0.6989, 0.3321, 0.9647], ["O", 0.4095, 0.2609, 0.8655], ["N", 0.5741, 0.1314, 0.7459], ["O", 0.3731, 0.3624, 0.9145], ["Si", 0.447, 0.8781, 0.8868], ["O", 0.7625, 0.1638, 0.8041], ["O", 0.366, 0.3582, 0.8171], ["O", 0.9743, 0.1295, 0.7939], ["O", 0.3702, 0.1652, 0.642], ["O", 0.9722, 0.544, 0.7288], ["Si", 0.7343, 0.5503, 0.6644], ["Si", 0.8666, 0.8428, 0.7278], ["Si", 0.9878, 0.7499, 0.7937], ["N", 0.9814, 0.9883, 0.6484], ["Si", 0.1185, 0.1207, 0.9479], ["O", 0.1691, 0.0613, 0.7003], ["O", 0.8682, 0.5562, 0.6795], ["O", 0.4182, 0.824, 0.6851], ["O", 0.6637, 0.4967, 0.8269], ["N", 0.8697, 0.6514, 0.9628], ["O", 0.9626, 0.3755, 0.689], ["N", 0.2443, 0.8852, 0.653], ["O", 0.4264, 0.4459, 0.6413], ["Si", 0.638, 0.7665, 0.768], ["O", 0.0958, 0.6143, 0.9239], ["O", 0.7531, 0.1381, 0.8608], ["Si", 0.5027, 0.1837, 0.8645], ["O", 0.8159, 0.1286, 0.7525], ["N", 0.1045, 0.7897, 0.7654], ["N", 0.5546, 0.5937, 0.785], ["O", 0.5024, 0.229, 0.929], ["N", 0.2628, 0.4125, 0.7675], ["Si", 0.4443, 0.4606, 0.6756], ["O", 0.3898, 0.2234, 0.7391], ["Si", 0.2554, 0.7855, 0.6801], ["O", 0.8952, 0.0811, 0.8948], ["Si", 0.3083, 0.3118, 0.8504], ["N", 0.1889, 0.5207, 0.8204], ["O", 0.515, 0.4451, 0.9619], ["O", 0.7073, 0.7433, 0.7393], ["Si", 0.179, 0.4837, 0.7824], ["N", 0.0125, 0.9579, 0.9607], ["O", 0.3361, 0.821, 0.9129], ["Si", 0.8831, 0.7629, 0.8882], ["O", 0.7488, 0.7632, 0.9016], ["N", 0.0631, 0.6678, 0.8121], ["O", 0.3864, 0.1211, 0.7871], ["O", 0.3741, 0.6661, 0.6381], ["O", 0.9327, 0.7464, 0.7218], ["N", 0.0037, 0.9035, 0.8096], ["Si", 0.4293, 0.3143, 0.9412], ["N", 0.9975, 0.3895, 0.785], ["Si", 0.0003, 0.2913, 0.6663], ["Si", 0.893, 0.2111, 0.7824], ["Si", 0.0356, 0.0843, 0.8836], ["O", 0.657, 0.8123, 0.9531], ["O", 0.8767, 0.2068, 0.6443], ["O", 0.1536, 0.5807, 0.8714], ["Si", 0.2341, 0.7399, 0.94], ["O", 0.7544, 0.8623, 0.7921], ["O", 0.3162, 0.6869, 0.9605], ["O", 0.803, 0.4698, 0.9196], ["O", 0.3533, 0.8785, 0.8006], ["O", 0.8012, 0.7102, 0.649], ["Si", 0.012, 0.4926, 0.8161], ["N", 0.6706, 0.8709, 0.6526], ["O", 0.9929, 0.7913, 0.9136], ["O", 0.3999, 0.7582, 0.8603], ["O", 0.6776, 0.4333, 0.6402], ["N", 0.8524, 0.4053, 0.8336], ["O", 0.7166, 0.3259, 0.7057], ["Si", 0.8797, 0.4483, 0.7017], ["O", 0.4695, 0.0385, 0.8821], ["O", 0.2914, 0.1856, 0.9596], ["N", 0.5465, 0.1493, 0.8311], ["O", 0.1703, 0.6185, 0.6726], ["O", 0.5798, 0.8707, 0.7566], ["O", 0.599, 0.3747, 0.775], ["Si", 0.8466, 0.493, 0.9531], ["Si", 0.0078, 0.8056, 0.9487], ["Si", 0.0376, 0.0533, 0.6825], ["O", 0.9441, 0.3776, 0.8933], ["Si", 0.6526, 0.0286, 0.7414], ["Si", 0.9225, 0.9672, 0.7874], ["N", 0.5357, 0.0327, 0.6471]]}, "structure_after_r2scan": {"lattice_angstrom": [[9.567, 5.524, 0.0], [-9.567, 5.524, 0.0], [0.0, 0.0, 46.301]], "sites_fractional": [["Ga", 0.0043, 0.5078, 0.5988], ["Ga", 0.1832, 0.8477, 0.6122], ["Ga", 0.0046, 0.008, 0.6088], ["Ga", 0.1735, 0.3471, 0.6055], ["Ga", 0.3413, 0.6748, 0.6012], ["Ga", 0.3409, 0.1738, 0.6042], ["Ga", 0.4974, 0.5006, 0.6053], ["Ga", 0.6617, 0.842, 0.6101], ["Ga", 0.511, 0.0101, 0.6066], ["Ga", 0.6681, 0.3455, 0.6057], ["Ga", 0.8354, 0.6802, 0.6059], ["Ga", 0.8382, 0.1729, 0.6059], ["N", 0.1709, 0.6771, 0.593], ["N", 0.3395, 0.0037, 0.5916], ["N", 0.1696, 0.1758, 0.5939], ["N", 0.3346, 0.5034, 0.5894], ["N", 0.5074, 0.8446, 0.5909], ["N", 0.5037, 0.34, 0.59], ["N", 0.6654, 0.6742, 0.5937], ["N", 0.8346, 0.0033, 0.5931], ["N", 0.6761, 0.1816, 0.5925], ["N", 0.8397, 0.5134, 0.592], ["N", 0.0099, 0.8409, 0.5946], ["N", 0.0049, 0.3407, 0.591], ["Ga", 0.1686, 0.6709, 0.5497], ["Ga", 0.3339, 0.9993, 0.5504], ["Ga", 0.1665, 0.1673, 0.5508], ["Ga", 0.3334, 0.4991, 0.5487], ["Ga", 0.5034, 0.8366, 0.5496], ["Ga", 0.5, 0.3338, 0.5492], ["Ga", 0.6656, 0.6683, 0.5509], ["Ga", 0.833, 0.9992, 0.5511], ["Ga", 0.6675, 0.1684, 0.5504], ["Ga", 0.8321, 0.5015, 0.5492], ["Ga", 0.0029, 0.835, 0.5516], ["Ga", 0.0004, 0.3323, 0.549], ["N", 0.0, 0.5, 0.5361], ["N", 0.1667, 0.8333, 0.5361], ["N", 0.0, 0.0, 0.5361], ["N", 0.1667, 0.3333, 0.5361], ["N", 0.3333, 0.6667, 0.5361], ["N", 0.3333, 0.1667, 0.5361], ["N", 0.5, 0.5, 0.5361], ["N", 0.6667, 0.8333, 0.5361], ["N", 0.5, 0.0, 0.5361], ["N", 0.6667, 0.3333, 0.5361], ["N", 0.8333, 0.6667, 0.5361], ["N", 0.8333, 0.1667, 0.5361], ["Ga", 0.0, 0.5, 0.4938], ["Ga", 0.1667, 0.8333, 0.4938], ["Ga", 0.0, 0.0, 0.4938], ["Ga", 0.1667, 0.3333, 0.4938], ["Ga", 0.3333, 0.6667, 0.4938], ["Ga", 0.3333, 0.1667, 0.4938], ["Ga", 0.5, 0.5, 0.4938], ["Ga", 0.6667, 0.8333, 0.4938], ["Ga", 0.5, 0.0, 0.4938], ["Ga", 0.6667, 0.3333, 0.4938], ["Ga", 0.8333, 0.6667, 0.4938], ["Ga", 0.8333, 0.1667, 0.4938], ["N", 0.1667, 0.6667, 0.48], ["N", 0.3333, 1.0, 0.48], ["N", 0.1667, 0.1667, 0.48], ["N", 0.3333, 0.5, 0.48], ["N", 0.5, 0.8333, 0.48], ["N", 0.5, 0.3333, 0.48], ["N", 0.6667, 0.6667, 0.48], ["N", 0.8333, 1.0, 0.48], ["N", 0.6667, 0.1667, 0.48], ["N", 0.8333, 0.5, 0.48], ["N", 0.0, 0.8333, 0.48], ["N", 1.0, 0.3333, 0.48], ["Ga", 0.1667, 0.6667, 0.4377], ["Ga", 0.3333, 1.0, 0.4377], ["Ga", 0.1667, 0.1667, 0.4377], ["Ga", 0.3333, 0.5, 0.4377], ["Ga", 0.5, 0.8333, 0.4377], ["Ga", 0.5, 0.3333, 0.4377], ["Ga", 0.6667, 0.6667, 0.4377], ["Ga", 0.8333, 1.0, 0.4377], ["Ga", 0.6667, 0.1667, 0.4377], ["Ga", 0.8333, 0.5, 0.4377], ["Ga", 0.0, 0.8333, 0.4377], ["Ga", 1.0, 0.3333, 0.4377], ["N", 0.0, 0.5, 0.4239], ["N", 0.1667, 0.8333, 0.4239], ["N", 0.0, 0.0, 0.4239], ["N", 0.1667, 0.3333, 0.4239], ["N", 0.3333, 0.6667, 0.4239], ["N", 0.3333, 0.1667, 0.4239], ["N", 0.5, 0.5, 0.4239], ["N", 0.6667, 0.8333, 0.4239], ["N", 0.5, 0.0, 0.4239], ["N", 0.6667, 0.3333, 0.4239], ["N", 0.8333, 0.6667, 0.4239], ["N", 0.8333, 0.1667, 0.4239], ["Ga", 0.0, 0.5, 0.3816], ["Ga", 0.1667, 0.8333, 0.3816], ["Ga", 0.0, 0.0, 0.3816], ["Ga", 0.1667, 0.3333, 0.3816], ["Ga", 0.3333, 0.6667, 0.3816], ["Ga", 0.3333, 0.1667, 0.3816], ["Ga", 0.5, 0.5, 0.3816], ["Ga", 0.6667, 0.8333, 0.3816], ["Ga", 0.5, 0.0, 0.3816], ["Ga", 0.6667, 0.3333, 0.3816], ["Ga", 0.8333, 0.6667, 0.3816], ["Ga", 0.8333, 0.1667, 0.3816], ["N", 0.1667, 0.6667, 0.3678], ["N", 0.3333, 1.0, 0.3678], ["N", 0.1667, 0.1667, 0.3678], ["N", 0.3333, 0.5, 0.3678], ["N", 0.5, 0.8333, 0.3678], ["N", 0.5, 0.3333, 0.3678], ["N", 0.6667, 0.6667, 0.3678], ["N", 0.8333, 1.0, 0.3678], ["N", 0.6667, 0.1667, 0.3678], ["N", 0.8333, 0.5, 0.3678], ["N", 0.0, 0.8333, 0.3678], ["N", 1.0, 0.3333, 0.3678], ["H", 0.3333, 1.0, 0.3458], ["H", 0.1667, 0.1667, 0.3458], ["H", 0.3333, 0.5, 0.3458], ["H", 0.5, 0.8333, 0.3458], ["H", 0.6667, 0.6667, 0.3458], ["H", 0.6667, 0.1667, 0.3458], ["H", 0.8333, 0.5, 0.3458], ["H", 0.0, 0.8333, 0.3458], ["H", 1.0, 0.3333, 0.3458], ["Ga", 0.9971, 0.4945, 0.0028], ["Ga", 0.1651, 0.8258, 0.999], ["Ga", 0.9954, 0.9853, 0.9999], ["Ga", 0.156, 0.3171, 0.9983], ["Ga", 0.3268, 0.6614, 0.9984], ["Ga", 0.3245, 0.1586, 0.0012], ["Ga", 0.4984, 0.4898, 0.9989], ["Ga", 0.6593, 0.8225, 0.9929], ["Ga", 0.4997, 0.9967, 0.9998], ["Ga", 0.6654, 0.327, 0.0045], ["Ga", 0.8329, 0.661, 0.0013], ["Ga", 0.8346, 0.1622, 0.0059], ["N", 0.164, 0.6608, 0.0149], ["N", 0.3323, 0.9958, 0.0132], ["N", 0.1603, 0.1566, 0.0149], ["N", 0.3276, 0.4903, 0.0108], ["N", 0.4997, 0.8283, 0.0116], ["N", 0.4944, 0.3222, 0.0146], ["N", 0.662, 0.6622, 0.0119], ["N", 0.8263, 0.989, 0.0114], ["N", 0.6672, 0.1602, 0.0155], ["N", 0.8287, 0.4937, 0.0166], ["N", 0.9997, 0.8257, 0.0156], ["N", 0.0004, 0.3277, 0.0151], ["Ga", 0.167, 0.6671, 0.0562], ["Ga", 0.3327, 0.9992, 0.0557], ["Ga", 0.1658, 0.1656, 0.0563], ["Ga", 0.3321, 0.4987, 0.0545], ["Ga", 0.5008, 0.8323, 0.0545], ["Ga", 0.4985, 0.3321, 0.0566], ["Ga", 0.666, 0.6669, 0.0548], ["Ga", 0.8318, 0.9958, 0.0555], ["Ga", 0.6658, 0.1655, 0.0574], ["Ga", 0.8334, 0.5006, 0.0574], ["Ga", 0.0007, 0.8324, 0.0565], ["Ga", 0.0016, 0.3339, 0.0571], ["N", 0.0, 0.5, 0.0699], ["N", 0.1667, 0.8333, 0.0699], ["N", 0.0, 0.0, 0.0699], ["N", 0.1667, 0.3333, 0.0699], ["N", 0.3333, 0.6667, 0.0699], ["N", 0.3333, 0.1667, 0.0699], ["N", 0.5, 0.5, 0.0699], ["N", 0.6667, 0.8333, 0.0699], ["N", 0.5, 0.0, 0.0699], ["N", 0.6667, 0.3333, 0.0699], ["N", 0.8333, 0.6667, 0.0699], ["N", 0.8333, 0.1667, 0.0699], ["Ga", 0.0, 0.5, 0.1122], ["Ga", 0.1667, 0.8333, 0.1122], ["Ga", 0.0, 0.0, 0.1122], ["Ga", 0.1667, 0.3333, 0.1122], ["Ga", 0.3333, 0.6667, 0.1122], ["Ga", 0.3333, 0.1667, 0.1122], ["Ga", 0.5, 0.5, 0.1122], ["Ga", 0.6667, 0.8333, 0.1122], ["Ga", 0.5, 0.0, 0.1122], ["Ga", 0.6667, 0.3333, 0.1122], ["Ga", 0.8333, 0.6667, 0.1122], ["Ga", 0.8333, 0.1667, 0.1122], ["N", 0.1667, 0.6667, 0.126], ["N", 0.3333, 1.0, 0.126], ["N", 0.1667, 0.1667, 0.126], ["N", 0.3333, 0.5, 0.126], ["N", 0.5, 0.8333, 0.126], ["N", 0.5, 0.3333, 0.126], ["N", 0.6667, 0.6667, 0.126], ["N", 0.8333, 1.0, 0.126], ["N", 0.6667, 0.1667, 0.126], ["N", 0.8333, 0.5, 0.126], ["N", 0.0, 0.8333, 0.126], ["N", 1.0, 0.3333, 0.126], ["Ga", 0.1667, 0.6667, 0.1683], ["Ga", 0.3333, 1.0, 0.1683], ["Ga", 0.1667, 0.1667, 0.1683], ["Ga", 0.3333, 0.5, 0.1683], ["Ga", 0.5, 0.8333, 0.1683], ["Ga", 0.5, 0.3333, 0.1683], ["Ga", 0.6667, 0.6667, 0.1683], ["Ga", 0.8333, 1.0, 0.1683], ["Ga", 0.6667, 0.1667, 0.1683], ["Ga", 0.8333, 0.5, 0.1683], ["Ga", 0.0, 0.8333, 0.1683], ["Ga", 1.0, 0.3333, 0.1683], ["N", 0.0, 0.5, 0.1821], ["N", 0.1667, 0.8333, 0.1821], ["N", 0.0, 0.0, 0.1821], ["N", 0.1667, 0.3333, 0.1821], ["N", 0.3333, 0.6667, 0.1821], ["N", 0.3333, 0.1667, 0.1821], ["N", 0.5, 0.5, 0.1821], ["N", 0.6667, 0.8333, 0.1821], ["N", 0.5, 0.0, 0.1821], ["N", 0.6667, 0.3333, 0.1821], ["N", 0.8333, 0.6667, 0.1821], ["N", 0.8333, 0.1667, 0.1821], ["Ga", 0.0, 0.5, 0.2244], ["Ga", 0.1667, 0.8333, 0.2244], ["Ga", 0.0, 0.0, 0.2244], ["Ga", 0.1667, 0.3333, 0.2244], ["Ga", 0.3333, 0.6667, 0.2244], ["Ga", 0.3333, 0.1667, 0.2244], ["Ga", 0.5, 0.5, 0.2244], ["Ga", 0.6667, 0.8333, 0.2244], ["Ga", 0.5, 0.0, 0.2244], ["Ga", 0.6667, 0.3333, 0.2244], ["Ga", 0.8333, 0.6667, 0.2244], ["Ga", 0.8333, 0.1667, 0.2244], ["N", 0.1667, 0.6667, 0.2382], ["N", 0.3333, 1.0, 0.2382], ["N", 0.1667, 0.1667, 0.2382], ["N", 0.3333, 0.5, 0.2382], ["N", 0.5, 0.8333, 0.2382], ["N", 0.5, 0.3333, 0.2382], ["N", 0.6667, 0.6667, 0.2382], ["N", 0.8333, 1.0, 0.2382], ["N", 0.6667, 0.1667, 0.2382], ["N", 0.8333, 0.5, 0.2382], ["N", 0.0, 0.8333, 0.2382], ["N", 1.0, 0.3333, 0.2382], ["H", 0.3333, 1.0, 0.2602], ["H", 0.1667, 0.1667, 0.2602], ["H", 0.3333, 0.5, 0.2602], ["H", 0.5, 0.8333, 0.2602], ["H", 0.6667, 0.6667, 0.2602], ["H", 0.6667, 0.1667, 0.2602], ["H", 0.8333, 0.5, 0.2602], ["H", 0.0, 0.8333, 0.2602], ["H", 1.0, 0.3333, 0.2602], ["N", 0.4356, 0.1086, 0.6926], ["O", 0.055, 0.201, 0.6853], ["N", 0.3286, 0.4687, 0.8647], ["O", 0.4765, 0.6348, 0.9126], ["Si", 0.1122, 0.9957, 0.8375], ["Si", 0.0931, 0.5033, 0.901], ["Si", 0.623, 0.7798, 0.9182], ["N", 0.2593, 0.9977, 0.8386], ["Si", 0.7212, 0.2128, 0.8327], ["Si", 0.3949, 0.0457, 0.6577], ["Si", 0.3864, 0.4481, 0.7877], ["O", 0.6108, 0.5336, 0.6851], ["Si", 0.8174, 0.8634, 0.6622], ["Si", 0.3807, 0.026, 0.8142], ["Si", 0.6624, 0.5218, 0.7918], ["N", 0.6067, 0.9069, 0.8988], ["O", 0.9499, 0.9436, 0.7538], ["Si", 0.7399, 0.0732, 0.8927], ["N", 0.6656, 0.3313, 0.873], ["O", 0.3611, 0.535, 0.6865], ["Si", 0.2044, 0.7469, 0.7868], ["O", 0.1474, 0.3991, 0.6467], ["N", 0.6462, 0.034, 0.7032], ["Si", 0.0505, 0.7118, 0.7315], ["Si", 0.4926, 0.2086, 0.7622], ["Si", 0.2762, 0.5889, 0.8511], ["O", 0.5337, 0.0499, 0.9621], ["O", 0.9796, 0.9169, 0.8691], ["O", 0.085, 0.2342, 0.9625], ["O", 0.2324, 0.6375, 0.769], ["Si", 0.3336, 0.1709, 0.7063], ["O", 0.8435, 0.628, 0.8669], ["N", 0.1327, 0.1572, 0.8526], ["Si", 0.6075, 0.1848, 0.9424], ["O", 0.9573, 0.4551, 0.965], ["N", 0.8762, 0.9176, 0.6966], ["Si", 0.7815, 0.3405, 0.8987], ["N", 0.7175, 0.185, 0.9168], ["O", 0.1835, 0.7882, 0.71], ["N", 0.1626, 0.823, 0.9584], ["Si", 0.2713, 0.5562, 0.6618], ["Si", 0.5736, 0.9331, 0.6714], ["O", 0.8218, 0.6379, 0.7835], ["O", 0.1988, 0.4553, 0.9141], ["Si", 0.3499, 0.4868, 0.9017], ["Si", 0.5936, 0.1569, 0.7085], ["O", 0.1241, 0.1172, 0.9122], ["Si", 0.7567, 0.474, 0.8499], ["O", 0.3577, 0.3076, 0.69], ["O", 0.6973, 0.3326, 0.9642], ["O", 0.4061, 0.26, 0.8646], ["N", 0.5719, 0.1277, 0.7457], ["O", 0.3689, 0.3611, 0.914], ["Si", 0.4432, 0.8764, 0.8863], ["O", 0.7583, 0.1579, 0.8039], ["O", 0.3602, 0.3543, 0.8162], ["O", 0.9706, 0.1237, 0.7937], ["O", 0.3701, 0.1602, 0.6417], ["O", 0.9719, 0.5391, 0.7286], ["Si", 0.7348, 0.5451, 0.6645], ["Si", 0.8621, 0.8355, 0.728], ["Si", 0.9841, 0.7455, 0.7933], ["N", 0.9804, 0.9826, 0.6484], ["Si", 0.116, 0.1205, 0.9471], ["O", 0.1689, 0.0558, 0.7003], ["O", 0.8699, 0.5506, 0.6789], ["O", 0.4157, 0.82, 0.6846], ["O", 0.6601, 0.4952, 0.8265], ["N", 0.8666, 0.6509, 0.9621], ["O", 0.9618, 0.3702, 0.6887], ["N", 0.2446, 0.8805, 0.6523], ["O", 0.4298, 0.4457, 0.6413], ["Si", 0.6324, 0.7619, 0.7678], ["O", 0.0917, 0.6127, 0.9234], ["O", 0.749, 0.1366, 0.8605], ["Si", 0.4971, 0.1804, 0.8636], ["O", 0.8122, 0.1211, 0.7524], ["N", 0.1007, 0.7856, 0.7648], ["N", 0.5505, 0.5896, 0.7841], ["O", 0.5012, 0.2309, 0.9285], ["N", 0.2593, 0.4087, 0.7662], ["Si", 0.4453, 0.4564, 0.6757], ["O", 0.392, 0.2238, 0.7386], ["Si", 0.2523, 0.7802, 0.6797], ["O", 0.8918, 0.0795, 0.8943], ["Si", 0.3043, 0.3101, 0.8497], ["N", 0.1844, 0.5167, 0.8199], ["O", 0.509, 0.4437, 0.9615], ["O", 0.7015, 0.7408, 0.7387], ["Si", 0.1748, 0.4779, 0.7818], ["N", 0.0101, 0.9577, 0.9599], ["O", 0.3331, 0.8176, 0.9126], ["Si", 0.8794, 0.7612, 0.8876], ["O", 0.7455, 0.7616, 0.9012], ["N", 0.0581, 0.6621, 0.8114], ["O", 0.3817, 0.1154, 0.7863], ["O", 0.3735, 0.6606, 0.6382], ["O", 0.9238, 0.7352, 0.7218], ["N", 0.9996, 0.8986, 0.8094], ["Si", 0.4257, 0.3137, 0.9405], ["N", 0.9932, 0.3831, 0.7846], ["Si", 0.0005, 0.2856, 0.6665], ["Si", 0.8892, 0.2051, 0.7822], ["Si", 0.0316, 0.0825, 0.8829], ["O", 0.6548, 0.8121, 0.9527], ["O", 0.8786, 0.2032, 0.644], ["O", 0.1505, 0.5799, 0.8708], ["Si", 0.2305, 0.7378, 0.9395], ["O", 0.7496, 0.8583, 0.7916], ["O", 0.3105, 0.6835, 0.9604], ["O", 0.8005, 0.4687, 0.9189], ["O", 0.3483, 0.8738, 0.8001], ["O", 0.7995, 0.7044, 0.6487], ["Si", 0.0069, 0.4874, 0.8154], ["N", 0.6701, 0.867, 0.6524], ["O", 0.9893, 0.7893, 0.9129], ["O", 0.3962, 0.757, 0.8598], ["O", 0.6776, 0.4277, 0.6404], ["N", 0.8464, 0.4013, 0.8328], ["O", 0.7161, 0.3219, 0.7054], ["Si", 0.8795, 0.4432, 0.7017], ["O", 0.4643, 0.0358, 0.8817], ["O", 0.2887, 0.1841, 0.9589], ["N", 0.5422, 0.1452, 0.8305], ["O", 0.1695, 0.6134, 0.672], ["O", 0.5733, 0.8655, 0.7565], ["O", 0.5963, 0.3714, 0.7749], ["Si", 0.8446, 0.4927, 0.9523], ["Si", 0.0048, 0.805, 0.9479], ["Si", 0.0367, 0.0466, 0.6828], ["O", 0.9405, 0.3769, 0.8926], ["Si", 0.6487, 0.0233, 0.7416], ["Si", 0.9179, 0.9615, 0.7873], ["N", 0.5361, 0.0296, 0.6469]]}, "definitions": "The barrier for holes is the channel's valence edge less the insulator's, and that for electrons is the insulator's conduction edge less the channel's. By our own rule, the glass's valence edge passes over one filled level for every 20 anions, which in oxides usually puts it 0.2 to 0.7 eV under the highest, and with nitrogen can put it further. Its conduction edge passes over up to as many empty levels that are spread over fewer than ten atoms.", "run_times": ["r²SCAN and HSE06 on the channel's crystal (4 atoms): 11 s on 16 vCPUs (Intel Xeon).", "melt, quench and vibrations of the glass with PET-MAD, 6 runs (118 atoms): 2,823 to 2,901 s each on 4 vCPUs (AMD EPYC).", "r²SCAN relaxation of the glass in the DFT code, 6 runs (118 atoms): 81 to 374 s each on 16 vCPUs (AMD EPYC, Intel Xeon).", "levels of the glass in the DFT code, once with HSE06 and twice with dielectric-dependent PBE0, 6 runs (118 atoms): 159 to 203 s each on 16 vCPUs (AMD EPYC).", "melt and quench of the insulator on the channel with PET-MAD, 10 runs (302 atoms): 615 to 4,286 s each on 16 vCPUs (AMD EPYC, Intel Xeon).", "r²SCAN relaxation of the stack in the DFT code, 10 runs (392 atoms): 285 to 813 s each on 16 vCPUs (AMD EPYC, Intel Xeon)."]}